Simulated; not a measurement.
{"formula": "Co(VO)2(PO4)2·4H2O", "space_group": "P-1", "property": "infrared spectrum", "method": {"name": "r²SCAN+U (U = 2.3 eV on Co and 1 eV on V), from the harmonic vibrations at Γ and the Born charges, with those charges from Berry phases, and with the electronic permittivity in HSE06", "program": "dft", "known_error": "In our tests of r²SCAN on 200 measured infrared and Raman lines of 41 crystals, half of the frequencies were within 1.6% and nine in ten within 7%, soft ones worst, but no intensity was compared with a measurement; none of those tests was on a magnet."}, "notes": ["In our tests HSE06's electronic permittivity was 5% below the measured one in MnO, and 7 to 25% below PBEsol+U's in four oxides.", "By symmetry, the optical modes are 39Ag, seen in Raman spectra alone; and 39Au, seen in infrared spectra alone.", "Only a few kinds of bond are examined in naming a mode's motion, so it may also stretch others.", "The lines are at their harmonic, transverse frequencies. Stability away from Γ wasn't calculated. Intensities are areas, averaged over directions and for a mole of the formula as it's written. A relative one has the largest as 100, and is null where symmetry forbids the line. Only the main shares of the kinetic energy are given.", "Harmonic stretches of bonds to H lie several per cent above the real ones.", "The remaining notes are on the crystal's structure and ground state.", "The crystal's structure is within 0.1 Å of space group I4/m.", "In our tests on oxides, the gap in r²SCAN with a U missed measured ones by 0.5 eV on average, and was about as often too wide as too narrow.", "r²SCAN+U can choose the wrong magnetic order, or give one to a crystal that really has none.", "With a U, an order of the d orbitals can distort a crystal far more than it really does."], "caution": "The crystal's structure or ground state is in some doubt; see the notes after the results.", "structure": {"cell": {"a": 6.252, "b": 6.252, "c": 7.977, "alpha": 112.9, "beta": 112.57, "gamma": 90.01}, "sites": [["Co", "1a", 0, 0, 0], ["V", "2i", 0.2756, 0.2764, 0.5533], ["H", "2i", 0.1179, 0.3042, 0.885], ["H", "2i", 0.2428, 0.4178, 0.1232], ["H", "2i", 0.2983, 0.7601, 0.8815], ["H", "2i", 0.4193, 0.8827, 0.1199], ["P", "2i", 0.2501, 0.7498, 0.5001], ["O", "2i", 0.0137, 0.2968, 0.6372], ["O", "2i", 0.1581, 0.1575, 0.3138], ["O", "2i", 0.1917, 0.2702, 0.002], ["O", "2i", 0.2698, 0.8097, 0.0023], ["O", "2i", 0.2952, 0.6211, 0.6372], ["O", "2i", 0.3387, 0.0147, 0.6367], ["O", "2i", 0.3806, 0.6598, 0.3637]], "relaxed_in": "r²SCAN+U (U = 2.3 eV on Co and 1 eV on V)", "starting_structure": "a measured one from the Crystallography Open Database"}, "values": {"infrared_active_lines": 39, "strongest_line_cm-1": 3509, "its_intensity_km_per_mol": 7923, "total_intensity_km_per_mol": 25505, "highest_polar_longitudinal_frequency_cm-1": 3598, "lines": [{"frequency_cm-1": 88, "symmetry": "Ag", "relative_intensity": null, "raman_active": true, "kinetic_energy": "O 96%", "motion": "shifts H₂O groups"}, {"frequency_cm-1": 94, "symmetry": "Au", "relative_intensity": 0, "raman_active": false, "kinetic_energy": "O 43%, Co 38%"}, {"frequency_cm-1": 95, "symmetry": "Au", "relative_intensity": 0, "raman_active": false, "kinetic_energy": "O 44%, Co 37%"}, {"frequency_cm-1": 115, "symmetry": "Ag", "relative_intensity": null, "raman_active": true, "kinetic_energy": "O 69%, V 28%"}, {"frequency_cm-1": 115, "symmetry": "Ag", "relative_intensity": null, "raman_active": true, "kinetic_energy": "O 68%, V 29%"}, {"frequency_cm-1": 134, "symmetry": "Ag", "relative_intensity": null, "raman_active": true, "kinetic_energy": "O 97%"}, {"frequency_cm-1": 149, "symmetry": "Ag", "relative_intensity": null, "raman_active": true, "kinetic_energy": "O 65%, P 34%"}, {"frequency_cm-1": 176, "symmetry": "Au", "relative_intensity": 0, "raman_active": false, "kinetic_energy": "O 78%"}, {"frequency_cm-1": 178, "symmetry": "Au", "relative_intensity": 0, "raman_active": false, "kinetic_energy": "O 85%"}, {"frequency_cm-1": 187, "symmetry": "Ag", "relative_intensity": null, "raman_active": true, "kinetic_energy": "O 73%", "motion": "shifts H₂O groups"}, {"frequency_cm-1": 192, "symmetry": "Au", "relative_intensity": 1, "raman_active": false, "kinetic_energy": "Co 58%, O 29%"}, {"frequency_cm-1": 201, "symmetry": "Ag", "relative_intensity": null, "raman_active": true, "kinetic_energy": "O 69%", "motion": "shifts H₂O groups"}, {"frequency_cm-1": 209, "symmetry": "Ag", "relative_intensity": null, "raman_active": true, "kinetic_energy": "V 67%, O 32%"}, {"frequency_cm-1": 215, "symmetry": "Au", "relative_intensity": 0, "raman_active": false, "kinetic_energy": "O 79%"}, {"frequency_cm-1": 216, "symmetry": "Au", "relative_intensity": 0, "raman_active": false, "kinetic_energy": "O 82%"}, {"frequency_cm-1": 221, "symmetry": "Ag", "relative_intensity": null, "raman_active": true, "kinetic_energy": "O 93%", "motion": "shifts H₂O groups"}, {"frequency_cm-1": 222, "symmetry": "Au", "relative_intensity": 0, "raman_active": false, "kinetic_energy": "O 81%, H 16%", "motion": "shifts H₂O groups"}, {"frequency_cm-1": 232, "symmetry": "Ag", "relative_intensity": null, "raman_active": true, "kinetic_energy": "O 84%"}, {"frequency_cm-1": 232, "symmetry": "Ag", "relative_intensity": null, "raman_active": true, "kinetic_energy": "O 88%"}, {"frequency_cm-1": 246, "symmetry": "Au", "relative_intensity": 3, "raman_active": false, "kinetic_energy": "O 69%, V 18%", "motion": "shifts H₂O groups"}, {"frequency_cm-1": 247, "symmetry": "Ag", "relative_intensity": null, "raman_active": true, "kinetic_energy": "O 71%, V 16%"}, {"frequency_cm-1": 254, "symmetry": "Ag", "relative_intensity": null, "raman_active": true, "kinetic_energy": "O 73%"}, {"frequency_cm-1": 279, "symmetry": "Au", "relative_intensity": 0, "raman_active": false, "kinetic_energy": "O 97%"}, {"frequency_cm-1": 286, "symmetry": "Au", "relative_intensity": 2, "raman_active": false, "kinetic_energy": "O 35%, V 31%, Co 18%"}, {"frequency_cm-1": 300, "symmetry": "Au", "relative_intensity": 1, "raman_active": false, "kinetic_energy": "O 85%"}, {"frequency_cm-1": 300, "symmetry": "Au", "relative_intensity": 2, "raman_active": false, "kinetic_energy": "O 85%"}, {"frequency_cm-1": 302, "symmetry": "Ag", "relative_intensity": null, "raman_active": true, "kinetic_energy": "O 90%", "motion": "shifts H₂O groups"}, {"frequency_cm-1": 352, "symmetry": "Ag", "relative_intensity": null, "raman_active": true, "kinetic_energy": "O 89%", "motion": "shifts H₂O groups"}, {"frequency_cm-1": 362, "symmetry": "Au", "relative_intensity": 0, "raman_active": false, "kinetic_energy": "O 96%"}, {"frequency_cm-1": 382, "symmetry": "Au", "relative_intensity": 6, "raman_active": false, "kinetic_energy": "O 66%, Co 24%", "motion": "shifts H₂O groups"}, {"frequency_cm-1": 384, "symmetry": "Au", "relative_intensity": 6, "raman_active": false, "kinetic_energy": "O 65%, Co 24%", "motion": "shifts H₂O groups"}, {"frequency_cm-1": 425, "symmetry": "Ag", "relative_intensity": null, "raman_active": true, "kinetic_energy": "O 62%, V 34%"}, {"frequency_cm-1": 426, "symmetry": "Ag", "relative_intensity": null, "raman_active": true, "kinetic_energy": "O 64%, V 34%"}, {"frequency_cm-1": 440, "symmetry": "Au", "relative_intensity": 14, "raman_active": false, "kinetic_energy": "O 58%, V 36%"}, {"frequency_cm-1": 440, "symmetry": "Au", "relative_intensity": 14, "raman_active": false, "kinetic_energy": "O 58%, V 36%"}, {"frequency_cm-1": 446, "symmetry": "Ag", "relative_intensity": null, "raman_active": true, "kinetic_energy": "O 98%"}, {"frequency_cm-1": 503, "symmetry": "Au", "relative_intensity": 0, "raman_active": false, "kinetic_energy": "O 98%"}, {"frequency_cm-1": 507, "symmetry": "Ag", "relative_intensity": null, "raman_active": true, "kinetic_energy": "H 76%, O 17%", "motion": "turns H₂O groups"}, {"frequency_cm-1": 534, "symmetry": "Ag", "relative_intensity": null, "raman_active": true, "kinetic_energy": "H 60%, O 25%", "motion": "turns H₂O groups"}, {"frequency_cm-1": 540, "symmetry": "Au", "relative_intensity": 0, "raman_active": false, "kinetic_energy": "O 57%, P 32%"}, {"frequency_cm-1": 541, "symmetry": "Au", "relative_intensity": 0, "raman_active": false, "kinetic_energy": "O 57%, P 32%"}, {"frequency_cm-1": 556, "symmetry": "Ag", "relative_intensity": null, "raman_active": true, "kinetic_energy": "O 94%"}, {"frequency_cm-1": 565, "symmetry": "Au", "relative_intensity": 15, "raman_active": false, "kinetic_energy": "H 87%", "motion": "turns H₂O groups"}, {"frequency_cm-1": 574, "symmetry": "Ag", "relative_intensity": null, "raman_active": true, "kinetic_energy": "O 56%, P 18%"}, {"frequency_cm-1": 580, "symmetry": "Ag", "relative_intensity": null, "raman_active": true, "kinetic_energy": "O 47%, H 29%"}, {"frequency_cm-1": 609, "symmetry": "Au", "relative_intensity": 0, "raman_active": false, "kinetic_energy": "H 88%", "motion": "turns H₂O groups"}, {"frequency_cm-1": 629, "symmetry": "Ag", "relative_intensity": null, "raman_active": true, "kinetic_energy": "O 69%, P 17%"}, {"frequency_cm-1": 669, "symmetry": "Au", "relative_intensity": 4, "raman_active": false, "kinetic_energy": "O 74%, P 21%"}, {"frequency_cm-1": 726, "symmetry": "Au", "relative_intensity": 4, "raman_active": false, "kinetic_energy": "H 92%", "motion": "turns H₂O groups"}, {"frequency_cm-1": 728, "symmetry": "Au", "relative_intensity": 4, "raman_active": false, "kinetic_energy": "H 93%", "motion": "turns H₂O groups"}, {"frequency_cm-1": 769, "symmetry": "Ag", "relative_intensity": null, "raman_active": true, "kinetic_energy": "H 82%", "motion": "turns H₂O groups"}, {"frequency_cm-1": 817, "symmetry": "Ag", "relative_intensity": null, "raman_active": true, "kinetic_energy": "H 93%", "motion": "turns H₂O groups"}, {"frequency_cm-1": 851, "symmetry": "Ag", "relative_intensity": null, "raman_active": true, "kinetic_energy": "H 96%", "motion": "turns H₂O groups"}, {"frequency_cm-1": 852, "symmetry": "Au", "relative_intensity": 0, "raman_active": false, "kinetic_energy": "H 95%", "motion": "turns H₂O groups"}, {"frequency_cm-1": 856, "symmetry": "Ag", "relative_intensity": null, "raman_active": true, "kinetic_energy": "H 96%", "motion": "turns H₂O groups"}, {"frequency_cm-1": 892, "symmetry": "Au", "relative_intensity": 0, "raman_active": false, "kinetic_energy": "H 87%", "motion": "turns H₂O groups"}, {"frequency_cm-1": 974, "symmetry": "Au", "relative_intensity": 0, "raman_active": false, "kinetic_energy": "O 97%", "motion": "stretches P–O"}, {"frequency_cm-1": 989, "symmetry": "Ag", "relative_intensity": null, "raman_active": true, "kinetic_energy": "O 96%", "motion": "stretches P–O"}, {"frequency_cm-1": 1002, "symmetry": "Ag", "relative_intensity": null, "raman_active": true, "kinetic_energy": "O 59%, P 41%", "motion": "stretches P–O"}, {"frequency_cm-1": 1005, "symmetry": "Au", "relative_intensity": 39, "raman_active": false, "kinetic_energy": "O 58%, P 40%", "motion": "stretches P–O"}, {"frequency_cm-1": 1005, "symmetry": "Au", "relative_intensity": 40, "raman_active": false, "kinetic_energy": "O 58%, P 40%", "motion": "stretches P–O"}, {"frequency_cm-1": 1009, "symmetry": "Ag", "relative_intensity": null, "raman_active": true, "kinetic_energy": "O 56%, P 41%", "motion": "stretches P–O"}, {"frequency_cm-1": 1009, "symmetry": "Ag", "relative_intensity": null, "raman_active": true, "kinetic_energy": "O 56%, P 41%", "motion": "stretches P–O"}, {"frequency_cm-1": 1015, "symmetry": "Au", "relative_intensity": 2, "raman_active": false, "kinetic_energy": "O 70%, V 18%", "motion": "stretches V–O"}, {"frequency_cm-1": 1031, "symmetry": "Ag", "relative_intensity": null, "raman_active": true, "kinetic_energy": "O 78%, V 21%", "motion": "stretches V–O"}, {"frequency_cm-1": 1118, "symmetry": "Au", "relative_intensity": 11, "raman_active": false, "kinetic_energy": "O 64%, P 30%", "motion": "stretches P–O"}, {"frequency_cm-1": 1592, "symmetry": "Au", "relative_intensity": 2, "raman_active": false, "kinetic_energy": "H 93%", "motion": "bends H₂O groups"}, {"frequency_cm-1": 1592, "symmetry": "Au", "relative_intensity": 2, "raman_active": false, "kinetic_energy": "H 93%", "motion": "bends H₂O groups"}, {"frequency_cm-1": 1605, "symmetry": "Ag", "relative_intensity": null, "raman_active": true, "kinetic_energy": "H 93%", "motion": "bends H₂O groups"}, {"frequency_cm-1": 1621, "symmetry": "Ag", "relative_intensity": null, "raman_active": true, "kinetic_energy": "H 93%", "motion": "bends H₂O groups"}, {"frequency_cm-1": 3442, "symmetry": "Ag", "relative_intensity": null, "raman_active": true, "kinetic_energy": "H 96%", "motion": "stretches O–H symmetrically"}, {"frequency_cm-1": 3448, "symmetry": "Au", "relative_intensity": 20, "raman_active": false, "kinetic_energy": "H 96%", "motion": "stretches O–H symmetrically"}, {"frequency_cm-1": 3451, "symmetry": "Au", "relative_intensity": 16, "raman_active": false, "kinetic_energy": "H 96%", "motion": "stretches O–H symmetrically"}, {"frequency_cm-1": 3479, "symmetry": "Ag", "relative_intensity": null, "raman_active": true, "kinetic_energy": "H 95%", "motion": "stretches O–H"}, {"frequency_cm-1": 3500, "symmetry": "Ag", "relative_intensity": null, "raman_active": true, "kinetic_energy": "H 92%", "motion": "stretches O–H antisymmetrically"}, {"frequency_cm-1": 3508, "symmetry": "Ag", "relative_intensity": null, "raman_active": true, "kinetic_energy": "H 93%", "motion": "stretches O–H"}, {"frequency_cm-1": 3509, "symmetry": "Au", "relative_intensity": 100, "raman_active": false, "kinetic_energy": "H 92%", "motion": "stretches O–H antisymmetrically"}, {"frequency_cm-1": 3518, "symmetry": "Au", "relative_intensity": 11, "raman_active": false, "kinetic_energy": "H 92%", "motion": "stretches O–H antisymmetrically"}]}, "ground_state": {"method": "r²SCAN+U", "program": "dft", "energy_above_hull_meV_per_atom": 0, "magnetic_order": "antiferromagnetic", "kind_of_order_is_decided_in_this_method": false}, "notes_on_the_results": {"notes": ["The Born charges, as means over directions and each element's atoms, are 2.10 for Co, 3.33 for V, 0.63 for H, 3.64 for P and −1.50 for O. A line's dipole needn't follow from the mean Born charges, since their principal values run from 2.27 to 3.87 for V, from 0.29 to 1.27 for H, from 1.97 to 4.47 for P and from −3.11 to −0.68 for O.", "The remaining notes are on the crystal's structure and ground state.", "The crystal's relaxation began in space group I4/m with 27 atoms in the primitive cell, and didn't keep that symmetry.", "The magnetic order is undecided, since the lowest states are too close to rank with confidence.", "The gap depends on the order: in r²SCAN+U and on the same k-points, another state, with a net moment of 5.0 μB per formula unit, has a gap that is 0.21 eV narrower."]}, "run_times": {"this_property": ["r²SCAN+U finite-difference Γ-point phonons with their ground state (54 atoms, 36 k-points, spin-polarised): 79 min on 16 vCPUs (AMD EPYC).", "r²SCAN+U single point with Berry-phase polarisation, 82 runs (54 atoms, 4×4×4 k-mesh, spin-polarised): 37 s to 3.2 min each on 16 vCPUs (AMD EPYC), summing to 2.9 h.", "HSE06 single point (54 atoms, 8 k-points, spin-polarised): 31 min on 16 vCPUs (AMD EPYC).", "HSE06 DFPT permittivity and Born charges with their ground state (54 atoms, 8 k-points, further k-points of its own for the field's response, spin-polarised): 11 min on 32 vCPUs (AMD EPYC).", "Together these used 82 vCPU-hours."]}}